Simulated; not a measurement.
{"formula": "Sc4Cu2In5", "space_group": "P2/m", "property": "relaxed structure and formation energy", "method": {"name": "r²SCAN", "program": "dft", "known_error": "On alloys and other crystals with few anions or none in our tests, it missed measured formation enthalpies by 0.05 eV per atom and volumes by 1.5% on average. Its competing phases and elements may have used any of our builds. Put on one zero, their energies agreed within 0.13 meV per atom in nine of ten, but about one magnetic run in fifty ended in another state."}, "notes": ["A learned potential took the relaxation's first steps, and DFT finished it. No distortion of lower symmetry was looked for, except any that an order of spins or orbitals brings, so the crystal may be unstable against one.", "The hull is built from a list of measured and predicted phases of these elements, in the same method. Most of those were relaxed by a learned potential and then loosely by DFT, which in a few left the potential's cell as it was.", "In our tests the cohesive energies of 22 transition metals missed by 0.4 eV per atom on average, and a compound carries its elements' errors in proportion.", "The states at the Fermi level are averaged over about 0.1 eV.", "A label such as Sc1 counts that element's sites, in the structure's order.", "The formation energy is relative to hcp Sc (ferromagnetic in r²SCAN, unlike the real metal; the moments lower that metal by about 40 meV per Sc atom), fcc Cu and tetragonal In.", "Our list of phases has no other structure of this formula, so none was compared."], "structure": {"cell": {"a": 7.44, "b": 3.376, "c": 9.12, "beta": 94.37}, "sites": [["Sc", "2m", 0.2865, 0, 0.5671], ["Sc", "2m", 0.3087, 0, 0.149], ["Cu", "2n", 0.4269, 0.5, 0.3713], ["In", "1b", 0, 0.5, 0], ["In", "2n", 0.0454, 0.5, 0.3342], ["In", "2n", 0.3488, 0.5, 0.8577]], "relaxed_in": "r²SCAN", "before_relaxation": {"source": "a calculated one from the Open Quantum Materials Database", "space_group": "P2/m", "cell": {"a": 7.511, "b": 3.357, "c": 9.209, "beta": 94.45}, "sites": [["Sc", "2m", 0.2859, 0, 0.5675], ["Sc", "2m", 0.3078, 0, 0.1486], ["Cu", "2n", 0.4261, 0.5, 0.3708], ["In", "1b", 0, 0.5, 0], ["In", "2n", 0.0436, 0.5, 0.334], ["In", "2n", 0.3485, 0.5, 0.858]]}}, "values": {"formation_energy_eV_per_atom": -0.444, "energy_above_hull_meV_per_atom": 20, "cohesive_energy_eV_per_atom": 3.71, "band_gap_eV": 0.0, "states_at_fermi_level_per_eV_per_atom": 0.49, "unenhanced_sommerfeld_coefficient_mJ_per_K2_per_mol_of_atoms": 1.15, "density_g_per_cm3": 6.41, "volume_Å3_per_atom": 20.76, "magnetic_order": "none", "dimensions_of_bonding": 3, "is_polar": false, "nearest_neighbours_Å": {"Cu–Cu": 2.51, "Sc–Cu": 2.72, "Cu–In": 2.77, "In–In": 2.99}, "neighbours": {"Sc1": "4 Cu (2 at 2.72 and 2 at 2.74 Å), 6 In (2 at 3.15, 2 at 3.16 and 2 at 3.18 Å) and 3 Sc (2 at 3.38 and 1 at 3.49 Å)", "Sc2": "2 Cu at 2.73 Å (76° apart), 8 In at 3.06 to 3.18 Å and 2 Sc at 3.38 Å", "Cu": "1 Cu at 2.51 Å, 6 Sc (2 at 2.72, 2 at 2.73 and 2 at 2.74 Å) and 2 In at 2.77 and 2.83 Å", "In1": "6 In (2 at 2.99, 2 at 3.04 and 2 at 3.38 Å) and 4 Sc at 3.08 Å", "In2": "1 Cu at 2.83 Å, 5 In at 3.04 to 3.38 Å and 6 Sc (2 at 3.16, 2 at 3.17 and 2 at 3.18 Å)", "In3": "1 Cu at 2.77 Å, 5 In (1 at 2.99, 2 at 3.30 and 2 at 3.38 Å) and 6 Sc (2 at 3.06, 2 at 3.15 and 2 at 3.18 Å)"}, "lowest_mixture_of_other_formulas": [{"formula": "ScCuIn", "space_group": "P-62m", "share_of_atoms": 0.545, "formation_energy_eV_per_atom": -0.431, "structure_is_by_analogy": true}, {"formula": "ScIn2", "space_group": "Cmmm", "share_of_atoms": 0.273, "formation_energy_eV_per_atom": -0.467, "structure_is_from": "the Materials Project"}, {"formula": "ScIn", "space_group": "P4/mmm", "share_of_atoms": 0.182, "formation_energy_eV_per_atom": -0.556, "structure_is_from": "the Materials Project"}], "energy_above_that_mixture_meV_per_atom": 20}, "notes_on_the_results": {"notes": ["No lower state came from starting with parallel or opposed spins."]}, "run_times": {"relaxation_and_ground_state": ["The learned potential PET-MAD, first guess at the structure, which DFT may not use (11 atoms): 13 s on 4 vCPUs (AMD EPYC).", "r²SCAN single point, 3 runs (11 atoms): from 14 s (144 k-points, light settings) to 20 s (48 k-points, spin-polarised) on 4 vCPUs (AMD EPYC), summing to 50 s.", "r²SCAN single point, 9 runs: from 9 s (11 atoms, 144 k-points, spin-polarised, light settings) to 22 s (22 atoms, 72 k-points, spin-polarised, light settings) on 16 vCPUs (AMD EPYC), summing to 2.1 min.", "r²SCAN relaxation, 2 runs (11 atoms): 19 s (160 k-points, 6 steps) and 26 s (400 k-points, 4 steps) on 16 vCPUs (AMD EPYC).", "r²SCAN single point with band energies (11 atoms, 192 k-points, bands at 289 k-points): 14 s on 16 vCPUs (AMD EPYC).", "Together these used 54 vCPU-minutes."]}}